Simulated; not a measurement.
{"formula": "BaBi2F8", "space_group": "C2/m", "property": "lattice thermal conductivity", "of": {"temperature_K": 600}, "method": {"name": "the phonons' Boltzmann equation by relaxation times, with three-phonon and isotope scattering, and wave-like tunnelling between branches, on forces from r²SCAN", "program": "The DFT code and phono3py 4.13, with our own scripts for the force constants", "known_error": "In our tests near 300 K, some in PBEsol, crystals that were too anharmonic for this method or had imaginary modes came out at 0.3 to 4 times the measured value."}, "notes": ["The crystal is taken as perfectly ordered, and any mixing of its elements on one kind of site, as in a solid solution, would usually lower the conductivity, and greatly if their masses differ widely.", "An element's sites are numbered in the order in which the structure lists them.", "Wavevectors q are in the reciprocal axes of the conventional cell. After ≡ comes the shortest equivalent one.", "The vibrations are calculated without spin–orbit coupling, which can shift them with such heavy atoms.", "The remaining notes are on the crystal's structure and ground state.", "Without spin–orbit coupling, the gap in r²SCAN of a compound of Pb, Bi or Po can be far wider than the real one, as it is in PbTe and Bi₂Te₃.", "With spin–orbit coupling a gap in r²SCAN is usually too narrow, so it needn't be nearer the real one than the gap without."], "caution": "Some of these results are doubtful; see the notes after them.", "values": {"conductivity_W_per_m_K": null}, "structure": {"cell": {"a": 7.189, "b": 10.806, "c": 4.374, "beta": 100.86}, "sites": [["Ba", "2a", 0, 0, 0], ["Bi", "4h", 0, 0.3235, 0.5], ["F", "4g", 0, 0.2511, 0], ["F", "4i", 0.3826, 0, 0.2082], ["F", "8j", 0.1857, 0.1365, 0.5649]], "relaxed_in": "r²SCAN", "starting_structure": "a calculated one, made by putting other elements into a structure from the Materials Project or the Crystallography Open Database and relaxing it with the learned potential PET-OMat"}, "ground_state": {"method": "r²SCAN", "program": "dft", "energy_above_hull_meV_per_atom": 4, "magnetic_order": "none"}, "notes_on_the_results": {"notes": ["The conductivity isn't settled, since the fitted force constants give imaginary phonons, among them one of 13i cm⁻¹ at q = (1, 0, 1/2) ≡ (0, 1, 1/2) (in the Brillouin zone of C2/m), with 92% of its kinetic energy on F (43% on F1 and 40% on F3), so the crystal may be unstable at 0 K in this method, though the error from the fit or the k-points can be as large in a soft mode.", "With the imaginary modes simply left out, phono3py gives 0.97 W/(m K) at 600 K, as a mean over directions, with principal values from 0.90 to 1.1. That is by relaxation times and tunnelling, and without four-phonon scattering. It may be far off, and counts as no value. In our test in DFT, five real crystals with modes of up to 110i cm⁻¹ came out at 0.3 to 1.9 times their measured conductivities.", "A separate calculation of its harmonic spectrum, by frozen waves, found no imaginary mode at its own wavevectors."]}, "run_times": {"this_property": ["Drawing of randomly displaced supercells: 2 s on 4 vCPUs (AMD EPYC).", "r²SCAN single point, 100 runs: from 10 s (33 atoms, 4 k-points) to 25 s (44 atoms, 2×2×2 k-mesh) on 4 vCPUs (AMD EPYC), summing to 29 min.", "r²SCAN single point, 32 runs: from 8 s to 12 s (both of those: 55 atoms, 2×2×2 k-mesh) on 16 vCPUs (AMD EPYC), summing to 5.2 min.", "r²SCAN DFPT permittivity and Born charges with their ground state (11 atoms, 72 k-points, further k-points of its own for the field's response): 15 s on 16 vCPUs (AMD EPYC).", "phono3py, harmonic phonons, after a fit of force constants to given forces (11 atoms, 770 q-points): 70 s on 16 vCPUs (AMD EPYC).", "phono3py, phonon Boltzmann transport by relaxation times with three-phonon scattering, after a fit of force constants to given forces (11 atoms, 770 q-points): 3.9 min on 16 vCPUs (AMD EPYC).", "Together these used 4.7 vCPU-hours."]}}